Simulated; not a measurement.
{"material": "amorphous Y₀.₆Hf₀.₄O₁.₇ on monolayer MoS₂", "family": "amorphous insulators on monolayer channels", "design": {"channel": "MoS2", "host": "Y", "guest": "Hf", "share": 0.4, "nitrogen": 0}, "what": "one cell of amorphous Y₀.₆Hf₀.₄O₁.₇", "formula": "Hf15Y22O63", "method": "Quenched from the melt with the learned potential PET-MAD, which also gave the vibrations, and relaxed with its cell in r²SCAN (our DFT code). The gap with vibrations is from one snapshot, so its difference from the gap at rest is noisy. A gap is at Γ. It passes over one filled level for every 20 anions, and up to as many empty ones that are spread over fewer than ten atoms. The optical permittivity is from r²SCAN in VASP.", "check_against_measurements": {"summary": "This method failed its check, against 20 barriers for holes by photoemission on MoS₂ and WS₂ of one or more layers. A change of insulator was 1.31 eV off (root mean square), where 0.5 was allowed and predicting no change gives 1.28. The values were 1.0 eV off, and the worst, one each of TiO₂ and ZnO, 2.5 eV. Three changes of channel on silica were 0.95 eV off, against 0.57. Six conduction edges by internal photoemission were from 0.4 eV too low to 1.4 eV too high. These figures are from before hydrogen was tethered to the anions in the melt. The channel's gap, which the barrier for electrons subtracts, is unchecked, as are the density, the permittivity and the bonds.", "properties": {}}, "caveats": ["By our own rule, a cell is partly crystallised if its cations' strongest Bragg peak is over half a perfect crystal's. Glassy ones have 0.15 to 0.4 of it, and some lie between.", "The hybrid's gaps of these glasses can miss those of real films by about 2 eV either way. Silica's is 9.9 eV against a measured 8.9 (Afanas'ev and Stesmans, 2000)."], "quench_ps": 13.8, "partly_crystallised": false, "density_g_cm3": 6.751, "optical_permittivity_zz": 3.953, "gap_ev": {"r2scan": 4.598, "hse06": 5.602, "dielectric_dependent_pbe0": 6.367, "dielectric_dependent_pbe0_with_vibrations": 6.213}, "cations": {"Hf": {"anions_around": 6.267, "median_bond_angstrom": 2.099}, "Y": {"anions_around": 6.545, "median_bond_angstrom": 2.298}}, "largest_force_left_ev_angstrom": 0.05, "structure_from_learned_potential": {"lattice_angstrom": [[11.135, 0.0, 0.0], [0.0, 11.135, 0.0], [0.0, 0.0, 11.135]], "sites_fractional": [["Hf", 0.2209, 0.1946, 0.5264], ["Hf", 0.4073, 0.9972, 0.4212], ["Hf", 0.968, 0.9825, 0.7496], ["Y", 0.1045, 0.8696, 0.5119], ["Y", 0.8299, 0.7006, 0.3987], ["O", 0.367, 0.1765, 0.3978], ["O", 0.6834, 0.3789, 0.8902], ["Hf", 0.5411, 0.7878, 0.5427], ["O", 0.3949, 0.4382, 0.3455], ["O", 0.1597, 0.3569, 0.6092], ["O", 0.332, 0.3531, 0.9342], ["O", 0.8957, 0.5141, 0.3643], ["O", 0.5066, 0.5647, 0.8519], ["Hf", 0.8829, 0.3988, 0.2277], ["O", 0.3365, 0.9707, 0.254], ["O", 0.0526, 0.4219, 0.1827], ["O", 0.1031, 0.971, 0.3454], ["O", 0.3803, 0.2337, 0.6212], ["Y", 0.6739, 0.5616, 0.9734], ["O", 0.213, 0.7887, 0.181], ["Y", 0.735, 0.0108, 0.5363], ["O", 0.5206, 0.4605, 0.0715], ["Hf", 0.6398, 0.2889, 0.047], ["O", 0.5289, 0.9717, 0.564], ["Y", 0.3417, 0.6038, 0.468], ["O", 0.8421, 0.6302, 0.9021], ["Y", 0.9942, 0.131, 0.3588], ["Y", 0.4921, 0.316, 0.485], ["O", 0.05, 0.1304, 0.1603], ["O", 0.7968, 0.5989, 0.5706], ["O", 0.8648, 0.2799, 0.3655], ["O", 0.0563, 0.3469, 0.8977], ["O", 0.6435, 0.7655, 0.9544], ["O", 0.0167, 0.727, 0.4021], ["O", 0.5143, 0.161, 0.0104], ["Y", 0.7911, 0.4016, 0.5109], ["Y", 0.6132, 0.0021, 0.9403], ["O", 0.5541, 0.2521, 0.211], ["O", 0.1761, 0.5243, 0.382], ["O", 0.0564, 0.1131, 0.5665], ["Y", 0.1894, 0.2128, 0.98], ["O", 0.6839, 0.8358, 0.4355], ["O", 0.7429, 0.4717, 0.1377], ["O", 0.7404, 0.163, 0.9347], ["O", 0.7992, 0.7416, 0.1997], ["Hf", 0.3613, 0.5177, 0.9909], ["Hf", 0.1487, 0.9664, 0.1694], ["Y", 0.6592, 0.884, 0.2296], ["O", 0.1192, 0.8914, 0.7202], ["O", 0.7608, 0.9496, 0.0733], ["Y", 0.8979, 0.0878, 0.0414], ["O", 0.3944, 0.8101, 0.4372], ["O", 0.8974, 0.8854, 0.5989], ["Hf", 0.2311, 0.383, 0.2655], ["O", 0.9254, 0.3939, 0.6445], ["O", 0.5075, 0.9427, 0.1014], ["O", 0.6612, 0.1877, 0.4947], ["O", 0.55, 0.6179, 0.4722], ["O", 0.0054, 0.6616, 0.0603], ["Y", 0.5749, 0.5445, 0.6652], ["Y", 0.029, 0.5356, 0.9077], ["Y", 0.5569, 0.5142, 0.2588], ["O", 0.5749, 0.124, 0.7644], ["O", 0.455, 0.9238, 0.8421], ["O", 0.8771, 0.8749, 0.8563], ["O", 0.2282, 0.1812, 0.7827], ["Hf", 0.8719, 0.7856, 0.0338], ["Y", 0.8453, 0.7177, 0.7225], ["Y", 0.3014, 0.3743, 0.7436], ["Y", 0.0232, 0.254, 0.7276], ["O", 0.2309, 0.555, 0.8559], ["O", 0.8361, 0.1254, 0.6946], ["O", 0.6435, 0.3665, 0.644], ["O", 0.5582, 0.0464, 0.3099], ["O", 0.0095, 0.1022, 0.8773], ["O", 0.6514, 0.3867, 0.3697], ["O", 0.6389, 0.7437, 0.7015], ["O", 0.7893, 0.2379, 0.152], ["O", 0.0279, 0.6299, 0.7297], ["Y", 0.0513, 0.5323, 0.546], ["Hf", 0.5033, 0.7542, 0.8435], ["Hf", 0.4221, 0.1189, 0.165], ["Y", 0.2155, 0.7214, 0.7495], ["O", 0.5125, 0.7153, 0.2169], ["O", 0.1907, 0.6854, 0.5653], ["O", 0.4118, 0.7234, 0.6776], ["O", 0.2688, 0.0392, 0.0516], ["O", 0.0001, 0.907, 0.0803], ["O", 0.3755, 0.7206, 0.979], ["Hf", 0.7034, 0.2363, 0.7649], ["Hf", 0.6929, 0.1926, 0.3183], ["O", 0.8044, 0.0438, 0.3488], ["Hf", 0.3884, 0.8109, 0.1369], ["O", 0.2791, 0.0138, 0.5524], ["Y", 0.0976, 0.6369, 0.2301], ["Y", 0.3859, 0.0635, 0.7246], ["O", 0.4067, 0.4709, 0.6025], ["O", 0.1437, 0.2645, 0.3778], ["O", 0.2653, 0.5279, 0.1415], ["O", 0.2964, 0.2526, 0.1583]]}, "structure_after_r2scan": {"lattice_angstrom": [[11.139, 0.126, 0.073], [0.126, 11.178, 0.03], [0.073, 0.03, 11.146]], "sites_fractional": [["Hf", 0.2168, 0.1953, 0.5203], ["Hf", 0.412, 0.995, 0.4217], ["Hf", 0.9599, 0.9728, 0.751], ["Y", 0.1074, 0.8767, 0.5131], ["Y", 0.8413, 0.7093, 0.3972], ["O", 0.3714, 0.1749, 0.3955], ["O", 0.6724, 0.3844, 0.8865], ["Hf", 0.5461, 0.7813, 0.5457], ["O", 0.3959, 0.4388, 0.3438], ["O", 0.1296, 0.354, 0.6076], ["O", 0.334, 0.3548, 0.9322], ["O", 0.8856, 0.5224, 0.3477], ["O", 0.5032, 0.5727, 0.8669], ["Hf", 0.8847, 0.3986, 0.2249], ["O", 0.3411, 0.9695, 0.2569], ["O", 0.0539, 0.4227, 0.1744], ["O", 0.1049, 0.9742, 0.3438], ["O", 0.3634, 0.2442, 0.617], ["Y", 0.6753, 0.5636, 0.9747], ["O", 0.2171, 0.7903, 0.1829], ["Y", 0.7329, 0.0095, 0.5401], ["O", 0.5215, 0.458, 0.0743], ["Hf", 0.6406, 0.2914, 0.0472], ["O", 0.53, 0.9657, 0.5671], ["Y", 0.3423, 0.6083, 0.4596], ["O", 0.8474, 0.6226, 0.907], ["Y", 0.9938, 0.1338, 0.3566], ["Y", 0.4882, 0.3179, 0.4869], ["O", 0.0517, 0.1323, 0.1561], ["O", 0.8523, 0.5925, 0.5654], ["O", 0.8659, 0.2867, 0.37], ["O", 0.0752, 0.3487, 0.8787], ["O", 0.6478, 0.7673, 0.9542], ["O", 0.0277, 0.7288, 0.3985], ["O", 0.5172, 0.1654, 0.0138], ["Y", 0.7862, 0.4109, 0.5122], ["Y", 0.6171, 0.0123, 0.9354], ["O", 0.557, 0.252, 0.2138], ["O", 0.1768, 0.5263, 0.3786], ["O", 0.0546, 0.1122, 0.5604], ["Y", 0.1945, 0.2087, 0.9818], ["O", 0.6853, 0.8306, 0.4356], ["O", 0.7428, 0.4669, 0.1338], ["O", 0.7442, 0.1725, 0.9319], ["O", 0.8041, 0.7439, 0.1988], ["Hf", 0.3638, 0.5158, 0.9887], ["Hf", 0.1489, 0.9662, 0.1686], ["Y", 0.6583, 0.8826, 0.2259], ["O", 0.1186, 0.8896, 0.7187], ["O", 0.7615, 0.9528, 0.0715], ["Y", 0.8974, 0.0891, 0.0424], ["O", 0.4023, 0.8074, 0.4385], ["O", 0.9003, 0.8734, 0.5984], ["Hf", 0.2342, 0.3848, 0.2619], ["O", 0.8535, 0.3374, 0.6811], ["O", 0.5105, 0.9453, 0.0997], ["O", 0.6545, 0.1847, 0.4957], ["O", 0.5509, 0.6078, 0.4825], ["O", 0.0154, 0.6692, 0.0555], ["Y", 0.5404, 0.5384, 0.6792], ["Y", 0.0351, 0.5343, 0.9137], ["Y", 0.5605, 0.5115, 0.258], ["O", 0.5758, 0.1342, 0.7598], ["O", 0.4657, 0.9321, 0.8402], ["O", 0.8765, 0.8637, 0.858], ["O", 0.2326, 0.1742, 0.7894], ["Hf", 0.8761, 0.787, 0.0341], ["Y", 0.8483, 0.708, 0.7262], ["Y", 0.2697, 0.3727, 0.748], ["Y", 0.0126, 0.2407, 0.7277], ["O", 0.2329, 0.5582, 0.8607], ["O", 0.8261, 0.0969, 0.6983], ["O", 0.6231, 0.3726, 0.6344], ["O", 0.5628, 0.0443, 0.3106], ["O", 0.0051, 0.0968, 0.874], ["O", 0.6519, 0.3843, 0.3727], ["O", 0.6436, 0.7216, 0.7004], ["O", 0.7922, 0.2376, 0.1542], ["O", 0.0357, 0.6233, 0.734], ["Y", 0.0578, 0.5542, 0.5395], ["Hf", 0.506, 0.7618, 0.8484], ["Hf", 0.4278, 0.1195, 0.1699], ["Y", 0.2181, 0.7228, 0.7518], ["O", 0.514, 0.7134, 0.2131], ["O", 0.1944, 0.6935, 0.5638], ["O", 0.4148, 0.7288, 0.6853], ["O", 0.2723, 0.0361, 0.0546], ["O", 0.0008, 0.9091, 0.0817], ["O", 0.3728, 0.733, 0.9762], ["Hf", 0.7078, 0.2498, 0.7598], ["Hf", 0.6949, 0.1943, 0.322], ["O", 0.8095, 0.0473, 0.354], ["Hf", 0.391, 0.8159, 0.135], ["O", 0.2805, 0.0172, 0.5493], ["Y", 0.1023, 0.6399, 0.2248], ["Y", 0.3946, 0.0707, 0.7205], ["O", 0.3751, 0.4806, 0.608], ["O", 0.1452, 0.2662, 0.3715], ["O", 0.2657, 0.529, 0.1405], ["O", 0.3, 0.253, 0.1568]]}, "run_times": ["r²SCAN and HSE06 on the channel in our DFT code, 2 runs (3 to 12 atoms): 8 to 30 s each on 16 vCPUs (AMD EPYC, Intel Xeon).", "melt, quench and vibrations of the glass with PET-MAD, 6 runs (100 atoms): 817 to 2,435 s each on 4 vCPUs (AMD EPYC, Intel Xeon).", "r²SCAN relaxation of the glass in our DFT code, 6 runs (100 atoms): 162 to 617 s each on 16 vCPUs (AMD EPYC, Intel Xeon).", "levels of the glass in our DFT code, once with HSE06 and twice with dielectric-dependent PBE0, 6 runs (100 atoms): 438 to 1,400 s each on 16 vCPUs (AMD EPYC, Intel Xeon).", "melt and quench of the film with PET-MAD, 16 runs (120 atoms): 1,309 to 3,450 s each on 4 vCPUs (AMD EPYC).", "relaxation of the sheet on the film with PET-MAD and D3, 16 runs (156 atoms): 370 to 601 s each on 4 vCPUs (AMD EPYC).", "r²SCAN+rVV10 relaxation of the stack in our DFT code, 16 runs (156 atoms): 68 to 135 s each on 16 vCPUs (AMD EPYC, Intel Xeon)."]}